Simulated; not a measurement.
{"formula": "MgNiO3", "space_group": "Pnma", "property": "Bader charges", "method": {"name": "r²SCAN+U (U = 2.4 eV on Ni), with Bader's analysis of the density", "program": "our DFT code", "known_error": "In our tests on over 100 crystals, our DFT code's and VASP's mean charges of an element differed by 0.01 e in the median, and by about 0.3 e at most, in perchlorates, where our DFT code's match a calculation with all the electrons."}, "notes": ["A Bader charge is not an oxidation state: in a salt it's usually smaller, and in an alloy it also counts how the atoms share the space.", "Our own script averages the atoms' charges, and gives any maximum of the density on a bond between two like atoms of a non-metal or metalloid to those atoms.", "The remaining notes are on the crystal's structure and ground state.", "In a compound of low-spin Fe, Co or Ni without moments, the gap in r²SCAN+U can be too wide as well as too narrow."], "values": {"mean_charges_e": {"Mg": 1.77, "Ni": 1.54, "O": -1.1}, "mean_basin_volumes_Å3": {"Mg": 4.5, "Ni": 6.7, "O": 10.9}}, "structure": {"cell": {"a": 5.105, "b": 7.073, "c": 4.861}, "sites": [["Mg", "4c", 0.0731, 0.25, 0.4749], ["Ni", "4a", 0, 0, 0], ["O", "4c", 0.4451, 0.25, 0.6305], ["O", "8d", 0.1981, 0.5681, 0.6912]], "relaxed_in": "r²SCAN+U (U = 2.4 eV on Ni)", "starting_structure": "a guess, made by putting other elements into a known structure and scaling its cell"}, "ground_state": {"method": "r²SCAN+U", "program": "our DFT code", "energy_above_hull_meV_per_atom": 172, "magnetic_order": "none"}, "notes_on_the_results": {"notes": ["The remaining notes are on the crystal's structure and ground state.", "Another structure of this formula, one built by analogy with a form of MgMnO₃, in space group R-3, lies 94 meV per atom below the crystal."]}, "run_times": {"this_property": ["Our DFT code, r²SCAN+U single point with Bader charges (20 atoms, 216 k-points): 41 s on 4 vCPUs (AMD EPYC)."]}}